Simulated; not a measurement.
{"material": "amorphous As₃₆Ga₂₈S₃₆", "nominal_atomic_percent": {"As": 36.0, "Ga": 28.0, "S": 36.0}, "how_its_cells_were_made": "A learned potential (a NEP) cooled 6 melts of about 100 atoms (starting temperature 1200 K) at 0.7 K/ps, under 0.3 GPa, and another, PET-MAD, annealed them. VASP, in r²SCAN+rVV10 without spin, then relaxed each glass's atoms and volume at 0 K. The melts were cooled under a load, which was chosen to bring six trial glasses near their measured densities. So fast a quench leaves more disorder than a real glass has, and the composition may really crystallise or unmix.", "cell": "Number 5 of 6. One cell's values scatter about the glass's.", "atoms_in_the_cell": {"As": 36, "Ga": 28, "S": 36}, "structure": {"method": "A learned potential's quench, last relaxed in r²SCAN+rVV10 by our DFT code.", "cubic_cell_side_angstrom": 13.322, "positions_angstrom": {"As": [[0.86, 2.21, 8.84], [2.58, 8.12, 8.81], [11.04, 3.49, 9.03], [2.82, 8.71, 3.71], [9.99, 5.48, 10.19], [2.82, 11.52, 10.02], [12.86, 9.63, 10.63], [12.46, 1.91, 0.79], [2.91, 10.37, 7.75], [3.31, 6.07, 0.52], [7.97, 7.54, 12.22], [0.01, 6.99, 1.49], [5.17, 13.25, 0.78], [6.37, 4.23, 9.91], [1.31, 7.31, 5.1], [3.12, 1.47, 9.53], [1.02, 5.3, 13.18], [8.72, 2.17, 11.39], [0.65, 9.6, 4.45], [3.99, 11.17, 1.15], [5.19, 11.11, 10.9], [7.37, 2.07, 9.32], [0.11, 8.46, 8.47], [12.81, 6.22, 9.21], [8.13, 4.61, 11.64], [5.97, 13.25, 11.79], [11.1, 2.04, 10.95], [10.18, 7.6, 0.05], [0.44, 5.66, 3.48], [4.44, 9.63, 12.71], [11.15, 5.49, 12.38], [2.03, 9.23, 10.97], [1.19, 11.32, 6.2], [9.09, 2.71, 7.75], [2.19, 8.16, 1.36], [13.1, 6.79, 11.58]], "Ga": [[1.78, 12.02, 0.59], [7.8, 6.04, 2.48], [6.63, 8.87, 0.49], [6.5, 13.02, 5.12], [8.31, 13.29, 12.62], [6.86, 9.62, 3.36], [11.45, 3.53, 4.16], [2.61, 4.91, 2.56], [1.29, 2.53, 6.44], [12.29, 11.44, 7.39], [8.97, 2.85, 2.16], [3.34, 1.47, 0.17], [4.31, 1.58, 7.46], [4.08, 3.49, 10.63], [6.38, 6.35, 8.68], [6.78, 9.49, 9.85], [10.88, 12.94, 10.38], [4.28, 4.93, 6.17], [8.88, 10.47, 6.43], [9.11, 4.26, 5.77], [10.92, 13.29, 1.2], [5.11, 10.95, 6.81], [1.38, 4.63, 8.85], [13.06, 11.13, 2.56], [0.58, 1.38, 2.66], [7.35, 7.2, 5.97], [9.65, 0.32, 7.32], [4.19, 2.29, 4.03]], "S": [[13.16, 2.14, 4.67], [5.34, 11.05, 4.51], [5.99, 7.62, 2.4], [7.44, 5.35, 4.69], [5.09, 7.0, 6.75], [7.65, 10.59, 1.52], [5.79, 13.1, 7.32], [1.47, 0.51, 12.63], [9.01, 12.5, 9.18], [4.45, 4.58, 3.91], [9.8, 7.0, 2.19], [2.97, 1.18, 5.62], [11.2, 3.62, 1.84], [11.15, 5.17, 5.66], [12.84, 11.8, 9.68], [1.48, 12.64, 2.91], [5.64, 3.33, 6.95], [8.72, 12.52, 5.44], [2.99, 5.41, 10.17], [4.38, 3.32, 12.83], [6.17, 1.36, 3.69], [9.41, 2.39, 4.38], [11.8, 0.22, 6.87], [2.02, 4.77, 6.53], [11.04, 11.86, 2.95], [8.44, 8.84, 4.78], [6.93, 9.81, 7.6], [0.16, 10.47, 0.44], [8.45, 6.69, 7.84], [7.32, 4.14, 1.39], [10.29, 12.11, 12.51], [8.67, 9.35, 11.01], [5.48, 7.71, 10.25], [10.84, 9.74, 7.16], [8.7, 0.66, 1.51], [2.61, 2.48, 2.26]]}}, "density": {"method": "The volume that VASP's r²SCAN+rVV10 gave after the learned potential's quench.", "known_error": "It was about 4% under the measured density in 32 chalcogenide glasses and films.", "g_per_cm3": 4.08}, "thermal_conductivity": {"method": "Calculated by the harmonic theory of Allen and Feldman, in r²SCAN+rVV10 without spin, by our plane-wave PAW DFT code. That relaxed the cell's atoms again at its volume, to 0.003 eV/Å, and found its force constants by perturbation theory, at 420 eV and Γ. They were interpolated to 4×4×4 wavevectors. The long-ranged forces of the Born charges are left out in this cell, where the filled and empty levels at that k-point, which may be a defect's, lie within 0.5 eV, and the levels there are smeared by 0.05 eV. A mode's diffusivity sums its couplings to the others by the heat flux, and we gave that sum's delta function a Gaussian's standard deviation of 0.63 meV, which is four spacings of the lower half of the modes. The modes have Bose–Einstein statistics, and the structure is frozen at every temperature. Anharmonicity, the long free paths of sound waves, any electrons' heat and a film's interfaces are left out.", "known_error": "It usually reads low, and it failed its check on changes. For about 35 chalcogenide glasses and films at room temperature, it gave a median of about 0.75 of the measured value, and 0.6 to 1.15 for eight in ten. Most bulk selenides read about 0.7, as did Ge₂Sb₂Te₅, the best-measured film, while one laboratory's films and two Te-rich glasses mostly read high. It followed the changes among bulk Ge–Ga–Se glasses, but among like tellurides it did worse than assuming none. Other temperatures are unchecked, and many such glasses soften or crystallise below 600 K.", "at_300_k_w_per_m_k": 0.239, "along_x_y_and_z_at_300_k_w_per_m_k": [0.22, 0.249, 0.249], "by_temperature_w_per_m_k": {"100 K": 0.201, "150 K": 0.222, "200 K": 0.231, "250 K": 0.236, "300 K": 0.239, "400 K": 0.243, "500 K": 0.244, "600 K": 0.245}}, "run_times": ["r²SCAN+rVV10 relaxation, perturbation theory and Allen–Feldman sums in our DFT code (100 atoms): 819 s on 16 vCPUs (AMD EPYC)."]}